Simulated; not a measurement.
{"property": "how strain changes a point defect's energies", "host": "hcp Ru", "formula": "Ru", "defect": "Be on a site of Ru", "symbol": "Be_Ru", "method": "Plane-wave PAW DFT, in a supercell of 96 sites with 6×6×6 k-points, Methfessel–Paxton smearing of 0.2 eV and the defect's own symmetry, at 0 K and without vibrations, dispersion or spin–orbit coupling. It started on that site and was rattled and relaxed, and no other site was searched. PBEsol relaxed the atoms to 0.005 eV/Å without strain, and to 0.01 at each strain of the series. r²SCAN and RPBE each moved the atoms again, without strain. Each method has its own lattice and elastic constants, and its cutoff's middle is 390 eV in PBEsol, 450 eV in r²SCAN and 390 eV in RPBE. Each relaxed cell was searched for lower electronic states of that symmetry. A strained one starts from the unstrained structure and magnetic order, so another form may come lower under strain. Dipoles come from the stress less the perfect supercell's, averaged over the defect's own symmetry.", "known_error": "On about 4×4×4 k-points the main method (PBEsol, or RPBE in Fe, Co and Ni) missed 63 measured volumes of solutes and vacancies in elemental metals by just over 25% of their mean size on average, with every clear sign right, which narrowly fails a mark that was set beforehand. It was worst in iron and for both vacancies that were checked, whose contractions came out about twice the measured ones. No compound was checked. The series' departures from straight lines depend on the k-mesh, and are unsure.", "definitions": "Strain and stress are positive in tension. The conventional cell's a lies along x and its b in the plane of x and y, and tensors are listed as xx, yy, zz, yz, xz and xy. The elastic dipole is minus the formation energy's slope in the strain, with the atoms' chemical potentials fixed. The relaxation volume is that energy's slope in the pressure, where 1 Å³ is 6.24 meV/GPa. It's the crystal's change of volume at a fixed number of sites. An atom's listed neighbours are only its nearest, and may leave out bonds that are over about a tenth longer. Under biaxial strain the crystal is a film on the named plane with a free face, and under uniaxial stress a bar along the named direction with free sides, both by linear elasticity.", "notes": ["In this host the slopes under biaxial strain or uniaxial stress may depend on the k-mesh. In three of eight repeats on a finer k-mesh in non-cubic metals, a single defect's slope under biaxial strain or uniaxial stress moved by 12 to 17%, while its volume held."], "host_crystal": {"space_group": "P6_3/mmc", "a_b_c_Å": {"PBEsol": [2.691, 2.691, 4.247], "r²SCAN": [2.704, 2.704, 4.262], "RPBE": [2.734, 2.734, 4.312]}, "volume_per_atom_Å3": {"PBEsol": 13.32, "r²SCAN": 13.49, "RPBE": 13.96}, "bulk_modulus_GPa": {"PBEsol": 347, "r²SCAN": 338, "RPBE": 296}, "elastic_constants_in_PBEsol_GPa": {"C11": 630, "C12": 203, "C13": 189, "C33": 711, "C44": 209, "C66": 214}}, "structure_in_PBEsol": {"point_group_within_0.04_Å": "-6m2", "in_words": "One Be has 12 Ru at 2.62 to 2.69 Å, and lies on a site of Ru, which in the perfect crystal has 12 neighbours at a mean 2.66 Å.", "nearest_atoms_Å": ["Be 0.00 0.00 0.00", "Ru 1.33 -0.77 2.12", "Ru 1.33 -0.77 -2.12", "Ru 0.00 1.53 2.12", "Ru -1.33 -0.77 2.12", "Ru 0.00 1.53 -2.12", "Ru -1.33 -0.77 -2.12", "Ru -1.35 2.32 0.00", "Ru -2.69 0.01 0.00", "Ru 1.34 -2.33 0.00", "Ru 2.69 0.01 0.00", "Ru -1.34 -2.33 0.00", "Ru 1.35 2.32 0.00"]}, "Bader_charges_and_volumes_in_PBEsol": "Be +1.28 e and 3.7 Å³", "elastic_dipole_eV": {"PBEsol": [-6.6, -6.6, -5.5, 0.0, 0.0, 0.0], "r²SCAN": [-6.6, -6.6, -5.5, 0.0, 0.0, 0.0], "RPBE": [-6.0, -6.0, -5.1, 0.0, 0.0, 0.0]}, "relaxation_volume_Å3": {"PBEsol": -2.9, "r²SCAN": -2.9, "RPBE": -3.1}, "slopes_of_the_formation_energy": {"meV_per_%_of_biaxial_strain": {"(0 0 1)": {"PBEsol": 102, "r²SCAN": 102, "RPBE": 93}}, "meV_per_%_of_strain_under_uniaxial_stress": {"[1 0 0]": {"PBEsol": 38, "r²SCAN": 38, "RPBE": 35}}}, "agreement_of_the_methods": "Each of the defect's volumes and slopes has 3 methods. Of the 3 that aren't close to zero, they agree on every sign, and their range is a median 8% of the largest size.", "series_in_PBEsol": {"hydrostatic_pressure": {"volume_change_%": [-1.5, 0.0, 1.5], "pressure_GPa": [5.41, 0.0, -5.01], "defect": {"change_in_formation_energy_meV": [-100, 0, 88], "mean_distance_from_Be_to_its_12_nearest_Ru_Å": [2.635, 2.651, 2.667]}}, "biaxial_strain_on_(0 0 1)": {"strain_%": [-2.0, -1.0, 0.0, 1.0, 2.0], "stress_GPa": [-16.55, -7.79, 0.0, 6.87, 12.88], "volume_change_per_unit_strain": 1.47, "defect": {"change_in_formation_energy_meV": [-254, -115, 0, 88, 148], "mean_distance_from_Be_to_its_12_nearest_Ru_Å": [2.622, 2.637, 2.651, 2.665, 2.68]}}, "uniaxial_stress_along_[1 0 0]": {"strain_%": [-1.0, 0.0, 1.0], "stress_GPa": [-5.65, 0.0, 5.15], "volume_change_per_unit_strain": 0.54, "defect": {"change_in_formation_energy_meV": [-45, 0, 30], "mean_distance_from_Be_to_its_12_nearest_Ru_Å": [2.646, 2.651, 2.656]}}}, "run_times": ["PBEsol relaxation, in the DFT code (96 atoms): 41 s on 32 vCPUs (AMD EPYC).", "PBEsol relaxation and search for lower states of the perfect supercell, in the DFT code (96 atoms): 78 s on 32 vCPUs (AMD EPYC).", "PBEsol relaxation and search for lower states, in the DFT code (96 atoms): 342 s on 32 vCPUs (AMD EPYC).", "PBEsol relaxations and searches for lower states under strain of the perfect supercell, in the DFT code, 3 runs (96 atoms): 152 to 347 s each on 32 vCPUs (AMD EPYC).", "PBEsol relaxations and searches for lower states under strain, in the DFT code, 3 runs (96 atoms): 714 to 1,359 s each on 32 vCPUs (AMD EPYC, Intel Xeon).", "r²SCAN relaxation and search for lower states of the perfect supercell, in the DFT code (96 atoms): 107 s on 32 vCPUs (AMD EPYC).", "r²SCAN relaxation and search for lower states, in the DFT code (96 atoms): 543 s on 32 vCPUs (AMD EPYC).", "RPBE relaxation and search for lower states of the perfect supercell, in the DFT code (96 atoms): 71 s on 32 vCPUs (AMD EPYC).", "RPBE relaxation and search for lower states, in the DFT code (96 atoms): 378 s on 32 vCPUs (Intel Xeon)."]}